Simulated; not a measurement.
{"formula": "Ag2Te2O7", "space_group": "Imma", "property": "Seebeck coefficient against doping and temperature", "of": {"carriers": "electrons"}, "method": {"name": "Boltzmann equation at a constant relaxation time, on HSE06's bands with spin–orbit coupling, as our own script fitted them to its levels and r²SCAN's", "program": "The DFT code and BoltzTraP2 26.3.1", "known_error": "In our tests on five undoped semimetals at 300 K, it had the wrong sign in two, and missed the measured coefficients by 8 to 79 μV/K, while it gave another, Fe₂VAl, a false gap of about 1 eV. In later tests with the DFT code on ScAs and WSi₂, whose bands overlap by over 1 eV, it had the right signs, and missed their small coefficients by up to 7 μV/K. In our tests on 16 doped crystals with gaps under 1 eV in r²SCAN, it missed 66 measured coefficients by 20 μV/K in the median, and nine in ten by under 70."}, "notes": ["BoltzTraP2 interpolated the bands from 98 k-points that symmetry leaves distinct, and misses further points near the edges by about 3 meV.", "Each mass is that of one parabolic band with as many electrons and the same conductivity or Seebeck coefficient. Those are of the electrons alone, and count the undoped crystal's own among them.", "The values without an axis are for grains of all orientations side by side.", "While one sign of carrier conducts, the coefficient depends on how the relaxation time changes with energy, and not on its length. The second set of values has scattering in proportion to the density of states, which in doped crystals missed measurements by more, nearly always falling short, and sometimes had the wrong sign.", "The highest power factor is sought among the dopings of 10¹⁷ to 10²¹ per cm³ that give the coefficient the carriers' own sign, and leave the Fermi level within 0.5 eV of the gap.", "Doping only moves the Fermi level in the static crystal's bands, which is crude at 10²¹ per cm³. Phonon drag and polarons are left out, and whether the crystal can be so doped or so heated isn't calculated.", "The remaining notes are on the crystal's structure and ground state.", "r²SCAN puts Cu's and Ag's filled d levels too high, so such a compound's gap is typically 0.8 to 1.5 eV too narrow, and can close."], "caution": "Some of these results are doubtful; see the notes after them.", "values": {"net_doping_per_cm3": [1e+18, 1e+19, 1e+20, 1e+21], "seebeck_coefficient_microvolt_per_K": {"300 K": [-408, -215, -69, null], "600 K": [-472, -298, -123, null], "900 K": [-346, -319, -162, null]}, "seebeck_coefficient_with_scattering_by_density_of_states_microvolt_per_K": {"300 K": [-368, -178, -49, null], "600 K": [-441, -258, -93, null], "900 K": [-345, -288, -127, null]}, "seebeck_coefficient_by_axis_microvolt_per_K": {"a": {"300 K": [-408, -214, -67, null], "600 K": [-473, -296, -120, null], "900 K": [-354, -319, -160, null]}, "b": {"300 K": [-406, -214, -67, null], "600 K": [-467, -296, -120, null], "900 K": [-337, -314, -160, null]}, "c": {"300 K": [-413, -221, -75, null], "600 K": [-478, -308, -131, null], "900 K": [-348, -327, -170, null]}}, "conductivity_over_relaxation_time_1e18_per_ohm_m_s": {"300 K": [0.058, 0.58, 5.8, null], "600 K": [0.067, 0.58, 5.8, null], "900 K": [0.38, 0.73, 5.7, null]}, "conductivity_over_relaxation_time_by_axis_1e18_per_ohm_m_s": {"a": {"300 K": [0.064, 0.64, 6.1, null], "600 K": [0.072, 0.63, 6.1, null], "900 K": [0.4, 0.77, 6.0, null]}, "b": {"300 K": [0.074, 0.74, 7.2, null], "600 K": [0.084, 0.73, 7.1, null], "900 K": [0.47, 0.9, 7.0, null]}, "c": {"300 K": [0.036, 0.36, 4.0, null], "600 K": [0.044, 0.38, 4.1, null], "900 K": [0.26, 0.51, 4.1, null]}}, "undoped_seebeck_coefficient_microvolt_per_K": {"600 K": -487, "900 K": -345}, "undoped_seebeck_coefficient_with_scattering_by_density_of_states_microvolt_per_K": {"600 K": -528, "900 K": -352}, "undoped_seebeck_coefficient_by_axis_microvolt_per_K": {"a": {"600 K": -514, "900 K": -356}, "b": {"600 K": -470, "900 K": -335}, "c": {"600 K": -476, "900 K": -347}}, "undoped_conductivity_over_relaxation_time_1e18_per_ohm_m_s": {"600 K": 0.025, "900 K": 0.35}, "undoped_conductivity_over_relaxation_time_by_axis_1e18_per_ohm_m_s": {"a": {"600 K": 0.027, "900 K": 0.37}, "b": {"600 K": 0.032, "900 K": 0.44}, "c": {"600 K": 0.017, "900 K": 0.24}}, "undoped_carriers_of_each_sign_per_cm3": {"600 K": 4.1e+17, "900 K": 5.8e+18}, "fermi_level_above_the_conduction_band_bottom_eV": {"300 K": [-0.06, 0.01, 0.15, null], "600 K": [-0.16, -0.05, 0.13, null], "900 K": [-0.16, -0.1, 0.11, null]}, "conductivity_mass_in_electron_masses": {"300 K": [0.49, 0.48, 0.49, null], "600 K": [0.49, 0.49, 0.49, null], "900 K": [0.49, 0.49, 0.49, null]}, "seebeck_mass_in_electron_masses": {"300 K": [0.52, 0.51, 0.51, null], "600 K": [0.5, 0.5, 0.5, null], "900 K": [0.5, 0.5, 0.49, null]}, "highest_power_factor_over_relaxation_time_1e10_W_per_m_K2_s": {"300 K": 3.1, "600 K": 8.7, "900 K": 15}, "doping_at_that_power_factor_per_cm3": {"300 K": 3e+19, "600 K": 8e+19, "900 K": 1e+20}, "seebeck_coefficient_at_that_power_factor_microvolt_per_K": {"300 K": -133, "600 K": -135, "900 K": -140}, "gap_of_these_bands_eV": 0.65}, "structure": {"cell": {"a": 7.299, "b": 10.229, "c": 7.578}, "sites": [["Ag", "4a", 0, 0, 0], ["Ag", "4c", 0.25, 0.25, 0.25], ["Te", "4b", 0, 0, 0.5], ["Te", "4d", 0.25, 0.25, 0.75], ["O", "4e", 0, 0.25, 0.8394], ["O", "8h", 0, 0.0837, 0.2826], ["O", "16j", 0.2023, 0.1205, 0.5731]], "relaxed_in": "r²SCAN", "starting_structure": "a calculated one from the Materials Project"}, "ground_state": {"method": "r²SCAN", "program": "dft", "energy_above_hull_meV_per_atom": 0, "magnetic_order": "none"}, "notes_on_the_results": {"notes": ["The bands are r²SCAN's, corrected by a fit to HSE06's own levels at 48 k-points. Near the edges the fit misses a point that is left out of it by about 7 meV, on average.", "The bands have a gap of 0.65 eV, against an overlap of 0.03 eV in r²SCAN with spin–orbit coupling. HSE06 was made self-consistent on a thin k-mesh, which can widen a narrow gap by about 0.05 eV.", "Within 0.3 eV of their bottom, the conduction bands have minima at Γ (one valley). Near the valence band's top the fit misses one of HSE06's own levels by 29 meV.", "If the real crystal has a gap, even HSE06 may leave it too narrow or closed, since the structure was relaxed without one, which can move the bonds that set it.", "The undoped crystal's own electrons and holes change the coefficient by 10 μV/K or more up to 10¹⁸ per cm³ at 600 K and up to 10¹⁹ at 900 K, and the second set's often at heavier doping and lower temperature too. Those values hang on the gap, and on giving electrons and holes the same relaxation time.", "The undoped values hang on the gap, and the coefficient above all on the assumption that electrons and holes have the same relaxation time. At 300 K the gap is too wide for the sums to give them.", "A null Seebeck coefficient at one doping is where the Fermi level would lie over 0.5 eV beyond the gap, which wasn't calculated.", "The remaining notes are on the crystal's structure and ground state.", "Spin–orbit coupling takes the ground state's density of states at the Fermi level from 0.09 to 0.04 per eV per atom."]}, "run_times": {"this_property": ["r²SCAN+SOC single point with band energies, 7 runs (22 atoms, 192 k-points): from 31 s (bands at 6 k-points) to 62 s (bands at 72 k-points) on 16 vCPUs (AMD EPYC), summing to 5.3 min.", "Gaussian-process model of a hybrid's correction to the bands, 4 runs: 1 to 2 s each on 4 vCPUs (Intel Xeon), summing to 6 s.", "HSE06+SOC single point with band energies, 7 runs (22 atoms, 16 k-points, bands at 6 k-points, light settings): 62 to 84 s each on 32 vCPUs (AMD EPYC), summing to 8.7 min.", "BoltzTraP2, band interpolation and Boltzmann transport (22 atoms, 9 bands, 98 irreducible k-points): 4 s on 4 vCPUs (Intel Xeon).", "BoltzTraP2, band interpolation and search for valleys (22 atoms, 9 bands, 98 irreducible k-points): 2 s on 4 vCPUs (Intel Xeon).", "Together these used 6.0 vCPU-hours."]}}